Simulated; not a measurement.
{"formula": "C10H17NO", "space_group": "P-1", "property": "band gap", "method": {"name": "HSE06, without phonons or spin–orbit coupling, but for the values that name the coupling", "program": "dft", "known_error": "In our tests on crystals of molecules or rare-gas atoms, HSE06's gap was 2 to 4.6 eV narrower than our G₀W₀'s and 3.8 narrower than one measured band gap, though 0.3 above one edge of absorption."}, "notes": ["HSE06's band edges were sought on its k-mesh, at points where the ground state's bands lie at or near their edges, and where its own levels pointed to a narrower gap. So a place that symmetry doesn't fix is usually taken from those bands, and is only rough.", "Coordinates of k are in the reciprocal axes of the conventional cell."], "values": {"band_gap_eV": 4.33, "gap_type": "indirect, but nearly direct", "valence_top_at": "zone-boundary point k = (0.5, 0.5, 0.5)", "conduction_bottom_at": "near k = (0.28, −0.32, 0.03)", "least_direct_gap_eV": 4.36, "least_direct_gap_at": "near k = (0.33, −0.33, 0.08)", "band_gap_with_spin_orbit_eV": 4.33}, "structure": {"cell": {"a": 7.562, "b": 7.456, "c": 8.779, "alpha": 80.22, "beta": 75.27, "gamma": 70.3}, "sites": [["C", "2i", 0.0031, 0.0662, 0.2604], ["C", "2i", 0.0492, 0.3879, 0.2562], ["C", "2i", 0.1364, 0.5468, 0.6645], ["C", "2i", 0.1364, 0.1905, 0.193], ["C", "2i", 0.1681, 0.2096, 0.0118], ["C", "2i", 0.1667, 0.5138, 0.2302], ["C", "2i", 0.2068, 0.8258, 0.7381], ["C", "2i", 0.2325, 0.3535, 0.6037], ["C", "2i", 0.2736, 0.6609, 0.6356], ["C", "2i", 0.3291, 0.0833, 0.2418], ["H", "2i", 0.0185, 0.0093, 0.3817], ["H", "2i", 0.0311, 0.2633, 0.9743], ["H", "2i", 0.0543, 0.9431, 0.1906], ["H", "2i", 0.1369, 0.2749, 0.5982], ["H", "2i", 0.1185, 0.6335, 0.3023], ["H", "2i", 0.2269, 0.7702, 0.8585], ["H", "2i", 0.247, 0.0695, 0.9678], ["H", "2i", 0.2489, 0.3084, 0.9559], ["H", "2i", 0.2951, 0.9212, 0.694], ["H", "2i", 0.2976, 0.7137, 0.5093], ["H", "2i", 0.332, 0.2649, 0.6785], ["H", "2i", 0.3206, 0.3675, 0.4852], ["H", "2i", 0.3127, 0.0757, 0.37], ["H", "2i", 0.4131, 0.5626, 0.6536], ["H", "2i", 0.3785, 0.9375, 0.2077], ["H", "2i", 0.439, 0.1516, 0.1852], ["H", "2i", 0.5142, 0.6169, 0.0395], ["O", "2i", 0.4033, 0.641, 0.1307], ["N", "2i", 0.3244, 0.4972, 0.1269]], "relaxed_in": "r²SCAN+rVV10", "starting_structure": "a measured one from the Crystallography Open Database"}, "ground_state": {"method": "r²SCAN+rVV10", "program": "dft", "energy_above_hull_meV_per_atom": 164, "band_gap_eV": 3.39, "magnetic_order": "none"}, "notes_on_the_results": {"notes": ["Spin–orbit coupling doesn't change the gap in r²SCAN on this structure, and so is taken not to change HSE06's.", "The remaining notes are on the crystal's structure and ground state.", "Its volume ends 10% smaller than in the measured structure from which it began. The calculation leaves out thermal and zero-point expansion."]}, "run_times": {"this_property": ["HSE06 single point with band energies (58 atoms, 12 k-points, bands at 8 k-points): 34 s on 16 vCPUs (Intel Xeon).", "r²SCAN single point, 2 runs (58 atoms): 4 s (3×3×3 k-mesh) and 17 s (100 k-points) on 16 vCPUs.", "r²SCAN single point with band energies, 2 runs (58 atoms, 3×3×3 k-mesh): 13 s (bands at 94 k-points) and 14 s (bands at 23 k-points) on 16 vCPUs.", "r²SCAN+SOC single point with band energies (58 atoms, 3×3×3 k-mesh, with a search for the band edges over many further k-points): 40 s on 16 vCPUs (Intel Xeon).", "Together these used 33 vCPU-minutes.", "Of these, the runs added for a study of the band edges with spin–orbit coupling (methods run: r²SCAN, r²SCAN+SOC) used 23 vCPU-minutes.", "A calculation may also rest on runs that weren't added for it."]}}